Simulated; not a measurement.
{"formula": "La3Pd2Ga2", "space_group": "Pbcm", "property": "orbital make-up of the electronic states", "method": {"name": "r²SCAN, with Löwdin's projections of the states", "program": "our DFT code", "known_error": "In our tests on 61 crystals, our DFT code and VASP agreed within 0.05 eV on a centre and 1 point on a share nine times in ten, but another choice of orbitals often changes a share by 10 to 60% of itself, and typically moves a centre by 0.1 eV, or by 0.3 for an early metal's d and 0.7 for a metal's p."}, "notes": ["Our DFT code projects the states on free atoms' orbitals, made orthogonal by Löwdin's method, and our own script averages over energy, so counts and shares are approximate.", "A shell's centre is the mean energy of the middle 80% of its filled states, over all its element's atoms, and its marks are the means around their 10% and 90% points. Its count includes its share of the bonds, so a formally empty shell has one too.", "Energies are from the Fermi level, and states are counted down to −12 eV, or −17 for La 5d, Ga 4s and Ga 4p. A shell may have gaps between its marks, so its centre is a mean and needn't be a level. Weight in a distant band can pull a mark far out, and the centre too.", "Densities of states are of both spins, and are converged to about 5%, except beside narrow peaks and in dips. Those at the Fermi level are averaged over about 0.1 eV, so beside a steep edge they take in its tail.", "The rest of the states lies in shells that aren't named, such as most elements' outer s, or in no orbital, as between the atoms. Most metals' empty p shells aren't projected on, so their neighbours' counts and shares take in part of that weight.", "The d shell of La is wide enough to take in part of the neighbours' states, so its weight in the filled states and at the Fermi level can be too high.", "The f shell of La is empty in the free atom, so its count is mixed in from other states, and its weight in the filled states and at the Fermi level depends much on the projection."], "structure": {"cell": {"a": 5.808, "b": 8.46, "c": 13.743}, "sites": [["La", "4d", 0.1559, 0.246, 0.25], ["La", "8e", 0.3532, 0.6063, 0.0984], ["Pd", "8e", 0.1149, 0.5389, 0.5917], ["Ga", "4c", 0.1598, 0.25, 0], ["Ga", "4d", 0.3436, 0.8918, 0.25]], "relaxed_in": "r²SCAN", "starting_structure": "a calculated one from the Alexandria database"}, "values": {"filled_shells": {"La 5d": {"electrons_per_atom": 2.1, "centre_eV": -1.94, "lower_mark_eV": -5.3, "upper_mark_eV": -0.3}, "La 4f": {"electrons_per_atom": 0.2, "centre_eV": -1.55, "lower_mark_eV": -4.1, "upper_mark_eV": -0.2}, "Pd 4d": {"electrons_per_atom": 9.2, "centre_eV": -3.43, "lower_mark_eV": -4.2, "upper_mark_eV": -2.5}, "Ga 4s": {"electrons_per_atom": 1.2, "centre_eV": -6.23, "lower_mark_eV": -7.0, "upper_mark_eV": -2.6}, "Ga 4p": {"electrons_per_atom": 2.2, "centre_eV": -1.72, "lower_mark_eV": -4.0, "upper_mark_eV": -0.3}}, "states_at_the_fermi_level_per_eV_per_atom": 0.58, "mean_states_per_eV_per_atom_in_ranges_from_the_fermi_level": {"−1.5 to 0 eV": 0.67, "−0.3 to 0 eV": 0.78, "0 to 0.3 eV": 0.58, "0 to 1.5 eV": 0.9}, "shares_at_the_fermi_level_percent": {"La 5d": 49, "Ga 4p": 27, "Pd 4d": 8, "La 4f": 7, "Ga 4s": 1, "the rest": 8}, "states_at_the_fermi_level_per_eV_per_atom_of_its_element": {"La 5d": 0.67, "La 4f": 0.089, "Pd 4d": 0.16, "Ga 4s": 0.02, "Ga 4p": 0.56}}, "ground_state": {"method": "r²SCAN", "program": "our DFT code", "energy_above_hull_meV_per_atom": 19, "magnetic_order": "none"}, "notes_on_the_results": {"notes": ["Within 1.5 eV of the Fermi level the density of states, per eV and atom and averaged over about 0.1 eV, is highest (1.15) at +0.70 eV. Within 1.5 eV of the Fermi level it is lowest (0.49) at the lower end of that range."]}, "run_times": {"this_property": ["Our DFT code, r²SCAN single point with density of states (28 atoms, 90 k-points, 480-point k-mesh for the density of states): 6.8 min on 16 vCPUs (Intel Xeon)."]}}